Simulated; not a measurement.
{"formula": "K2YbP4O12", "space_group": "I-4", "property": "effective masses", "method": {"name": "r²SCAN without spin–orbit coupling or phonons, as the bare bands' conductivity masses, averaged over each edge's carriers at 300 K", "program": "The DFT code and BoltzTraP2 26.3.1"}, "notes": ["A carrier's mass is the harmonic mean over directions.", "The distance to the next band is the least at one k-point, among the states within 0.1 eV of the edge.", "Spin–orbit coupling on its heavy atoms can change the masses markedly.", "Values are capped at 50 mₑ. A heavier mass is only rough, and the interpolation's noise can make it far too light.", "r²SCAN puts ytterbium's filled 4f states too high, so the holes here may be theirs where a real crystal's aren't.", "Coordinates of k are in the reciprocal axes of the conventional cell.", "The remaining notes are on the crystal's structure and ground state.", "r²SCAN binds trivalent Yb too weakly, by about 0.6 eV for each Yb atom beyond its usual error, and divalent YbCl₂ by 0.4, in our tests against measurement.", "r²SCAN puts ytterbium's filled 4f states too high, so the real gap may be much wider than r²SCAN's.", "With spin–orbit coupling a gap in r²SCAN is usually too narrow, so it needn't be nearer the real one than the gap without."], "caution": "Some of these results are doubtful; see the notes after them.", "values": {"electron_mass_mₑ": 0.57, "electron_masses_by_direction_mₑ": {"in the ab plane": 0.55, "along c": 0.61}, "electron_density_of_states_mass_mₑ": 0.58, "effective_density_of_conduction_states_at_300_K_per_cm3": 1.1e+19, "conduction_bottom_at": "Γ", "distance_to_the_next_conduction_band_eV": 2.08, "hole_mass_mₑ": "over 50", "hole_masses_by_direction_mₑ": {"in the ab plane": "over 50", "along c": "over 50"}, "hole_density_of_states_mass_mₑ": "over 50", "valence_top_at": "zone-boundary point k = (0.5, 0.5, 0)", "distance_to_the_next_valence_band_eV": 0.01}, "structure": {"cell": {"a": 7.358, "c": 9.914}, "sites": [["K", "4e", 0, 0, 0.1733], ["Yb", "2c", 0, 0.5, 0.25], ["P", "8g", 0.1614, 0.2183, 0.5343], ["O", "8g", 0.0523, 0.8053, 0.5694], ["O", "8g", 0.1104, 0.6923, 0.0409], ["O", "8g", 0.1825, 0.7437, 0.3353]], "relaxed_in": "r²SCAN", "starting_structure": "a guess, made by putting other elements into another crystal's structure, and relaxing or resizing it with learned potentials"}, "ground_state": {"method": "r²SCAN", "program": "dft", "energy_above_hull_meV_per_atom": 31, "magnetic_order": "none"}, "notes_on_the_results": {"notes": ["The valence band comes within 0.02 eV of its top at Γ too.", "Holes, whose edge lies at the zone-boundary point k = (0.5, 0.5, 0): 1700 mₑ in the ab plane and 1300 along c, with a harmonic mean of 1500. Their band comes within 0.02 eV of that edge at Γ, where the gap counts as direct. Their density-of-states mass, with all bands and valleys, is 74 mₑ. At the edge's own wavevector, the next band lies 0.02 eV lower. Among the states within 0.1 eV of the edge, that vertical distance falls to about 0.01 eV.", "The gap of these bands, 0.14 eV, is well under HSE06's, 2.46, so their edges may be other states than the real ones, or have other shapes.", "The remaining notes are on the crystal's structure and ground state.", "Spin–orbit coupling takes the ground state's density of states at the Fermi level from 0.00 to 1.08 per eV per atom."], "on_the_method": {"known_error": "We have no test on bands as narrow as its holes', whose masses depend strongly on the functional, and whose real carriers often hop as small polarons."}}, "run_times": {"this_property": ["r²SCAN single point with band energies, 5 runs (19 atoms, 108 k-points): from 12 s (bands at 32 k-points) to 63 s (bands at 320 k-points) on 16 vCPUs (Intel Xeon), summing to 3.2 min.", "r²SCAN single point with band energies (19 atoms, 108 k-points, bands at 1 k-point): 23 s on 4 vCPUs (Intel Xeon).", "BoltzTraP2, band interpolation and Boltzmann transport (19 atoms, 8 bands, 141 irreducible k-points): 6 s on 4 vCPUs (AMD EPYC).", "Together these used 53 vCPU-minutes."]}}